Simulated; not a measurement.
{"formula": "NaPm(SeO4)2", "space_group": "I-4m2", "property": "Bader charges", "method": {"name": "r²SCAN, with Bader's analysis of the density", "program": "our DFT code", "known_error": "In our tests on ten compounds of lanthanides with 4f in the core, our DFT code's charge on the lanthanide was 0.03 to 0.08 e higher than VASP's, and no other element's differed by more."}, "notes": ["Sites are numbered by element in the order of the structure's list, and are given only where an element's atoms differ by 0.05 e or more.", "A Bader charge is not an oxidation state: in a salt it's usually smaller, and in an alloy it also counts how the atoms share the space.", "Our own script averages the atoms' charges, and gives any maximum of the density on a bond between two like atoms of a non-metal or metalloid to those atoms.", "The remaining notes are on the crystal's structure and ground state.", "Pm is calculated as trivalent, with its 4f electrons held in the core, so their moment and levels are left out. Its PAW file is pslibrary's, regenerated with an added f projector that was set by agreement with VASP.", "The gap in r²SCAN is usually too narrow, but the 4f levels that are left out, above all Pr's and Tb's, can really lie inside a wide gap, and make the real one narrower still."], "values": {"mean_charges_e": {"Na": 0.91, "Pm": 2.36, "Se": 3.01, "O": -1.16}, "charges_of_unlike_sites_e": {"Se1": 3.06, "Se2": 2.96}, "mean_basin_volumes_Å3": {"Na": 8.0, "Pm": 15.5, "Se": 8.0, "O": 15.9}}, "structure": {"cell": {"a": 7.238, "c": 6.359}, "sites": [["Na", "2a", 0, 0, 0], ["Pm", "2c", 0, 0.5, 0.25], ["Se", "2b", 0, 0, 0.5], ["Se", "2d", 0, 0.5, 0.75], ["O", "8i", 0.18, 0, 0.6566], ["O", "8i", 0.3232, 0, 0.0868]], "relaxed_in": "r²SCAN", "starting_structure": "a calculated one from the Alexandria database"}, "ground_state": {"method": "r²SCAN", "program": "our DFT code", "energy_above_hull_meV_per_atom": 0, "magnetic_order_without_4f_moments": "none"}, "run_times": {"this_property": ["Our DFT code, r²SCAN single point with Bader charges (12 atoms, 6×6×6 k-mesh): 24 s on 4 vCPUs (Intel Xeon)."]}}